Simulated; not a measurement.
{"fragment": "Al(CH3)3", "formula": "AlC3H9", "covered_by": "F*, 12 in the cell, or 11.8 a nm²", "face": "Ru(0001)", "about": "Part of a network of reactions for the thermal atomic layer deposition of Ru on itself. The slab was cut from the crystal at rev-vdW-DF2's lattice (a = 2.711, c = 4.276 Å), and is 6.4 Å thick, with its lowest 50% of atoms held. In rev-vdW-DF2's tests of this slab with Cl, CO and an adatom, a finer k-mesh than the energies' moved an energy of adsorption by up to 0.01 eV (0.5%), a wider cell (where the site was the same) by 0.01 eV (0.6%), and more held layers by 0.07 eV (3.3%), where the percentages are of those energies' mean size.", "method": "Plane-wave PAW DFT in our DFT code. rev-vdW-DF2 made the structures and vibrations, from starts that learned potentials proposed, and r²SCAN+rVV10, optB88-vdW and RPBE are single points on those structures. optB88-vdW is close kin to rev-vdW-DF2, so their agreement shows little. RPBE has no dispersion, so it binds large fragments too weakly, to the slab and to each other. A star marks what is adsorbed. Energies are electronic, with no zero-point energy unless they say so. PET-MAD ran with D3 dispersion. The slab is Ru64, with its lowest 32 atoms held, in a cell of 1.02 nm² by 25 Å, with a dipole correction. Its k-mesh is 2×2 shifted for structures and 3×3 shifted for energies, which are extrapolated from a Gaussian smearing of 0.2 eV. Each energy had a search for lower electronic states. rev-vdW-DF2's also tested for a magnet, and the other methods have spin only where it found one. In a bond or a structure the slab's atoms are marked (s) and the layer's (l), and z is from the slab's highest atom under the layer alone. Atoms count as bonded within 1.22 times the sum of their covalent radii plus 0.1 Å, and hollows of different stacking aren't told apart. Wavenumbers are with the slab held still, so by the reduced mass the stretch of a bond to one of its atoms is too low, by up to about half where that atom is much the lighter. The layer is held still too, so the stretch of a heavy atom's bond to one of its light atoms can be several times too low. The layer's copies are spectators, and whatever the equation names is added to them. Every structure has that same count, which stay whole on the slab but are arranged anew, and its energy is taken against the layer alone, as its own search arranged it, which needn't be the lowest way. What is added can squeeze the spectators into the rest of a small cell, which can cost more than on a wide face at this coverage. Only a metal atom that is added, bare or in a complex, may bond to spectators, and not if one of its ligands is their like. Any other bond to one counts as another species, and so as another step. Whether such a layer would form, or last at a process's temperature, isn't tested here.", "the_layer_alone_in_rev-vdW-DF2": {"copies_by_their_bonds": {"F to 3 Ru": 8, "F to 1 Ru": 4}}, "known_errors": ["Against 9 binding energies of H, O and small molecules on Ru, Rh and Ir, derived from measurements, the mean absolute error was 0.33 eV (29% of the mean size) in rev-vdW-DF2, 0.49 (43%) in r²SCAN+rVV10, 0.33 (29%) in optB88-vdW and 0.29 (25%) in RPBE. In rev-vdW-DF2, all of them were too strong. RPBE's error is mostly that of NH₃ and two alkanes, which it binds too weakly or not at all. In rev-vdW-DF2, 7 differences between them of over 0.2 eV (0.61 on average) were 25% off, and 100% had the right sign. So rev-vdW-DF2 missed our pass mark (0.2 eV and 25%, with differences under 50% off and 85% right in sign). Trends between faces are barely tested. No measured case had a halogen, a precursor or a large ligand, or was on Mo or a compound.", "In all 26 whole reactions that were checked against tabulated enthalpies (of metal halides, carbonyls and RuO₄), all four methods put the way from the gaseous precursor to the film too far uphill, by a mean 1.6 to 1.9 eV a molecule (47% to 57% of the mean size). Their spread doesn't show this error, and how it's shared among the steps is unknown.", "That check is of clean faces. Among spectators only two values were checked, water's binding among O on Ru and CO's barrier to burning among O on Rh (with 0.44 of a layer, against the measured 0.5), and the mean absolute error was 0.18 eV (20% of the mean size) in rev-vdW-DF2, 0.33 (37%) in r²SCAN+rVV10, 0.18 (21%) in optB88-vdW and 0.27 (30%) in RPBE. These are too few for a pass.", "A lower arrangement may exist. A fragment that is no step's reactant has seldom had such a start.", "Of 161 random states and tops on covered faces, a search twice as long from another seed found one lower by over 0.1 eV for 29 (18%), by 1.12 eV at most, and only a higher one for 25. It found one for 1 of the 2 that had none.", "In 14 random cases with no spin in the narrower cells, VASP's r²SCAN+rVV10 gave the saddles' heights over their two ends within 0.008 eV of this program's on average (1.0% of their mean size), and 0.04 eV at worst."], "search": "The learned potential PET-MAD relaxed 56 starts, and then 32 changes to the lowest. The starts brought the free molecule down onto the layer or into a hole in it, or took its poses from the clean face, so a lower form may lie behind a barrier. Some were set aside, as it broke up (27 starts); a spectator rose out of contact with the slab (3 starts). Another learned potential relaxed the lowest again. DFT relaxed 5 of the proposed structures.", "reaction": "Al(CH3)3(g) → Al(CH3)3*", "its_energy_eV": {"covered": {"rev-vdW-DF2": -1.7, "r²SCAN+rVV10": -2.2, "optB88-vdW": -1.7, "RPBE": 0.32, "range": "2.52 eV, 170% of their mean size (0.50 eV without RPBE)", "signs": "differ, but only by RPBE's"}, "clean": {"rev-vdW-DF2": -1.86, "r²SCAN+rVV10": -2.34, "optB88-vdW": -1.74, "RPBE": -0.36}}, "rise_from_the_clean_face_eV": {"rev-vdW-DF2": 0.16, "r²SCAN+rVV10": 0.14, "optB88-vdW": 0.03, "RPBE": 0.68, "range": "0.65 eV, 257% of their mean size (0.13 eV without RPBE)", "signs": "too near zero to tell"}, "entrance": "PET-MAD pressed the molecule through the layer onto the slab and lifted it off in several ways, and DFT relaxed only the highest point of the lowest one or two, with the height of its centre held and springs that keep its bonds from stretching far, which can raise it. A point whose layer then moved by over 0.8 Å is passed over, so the easiest way in may be lower. It lay 4.2 Å from the slab, and at -0.51 eV against the free molecule in rev-vdW-DF2. So no clear barrier over the gas was seen, but the potential may hide one further in.", "in_rev-vdW-DF2": {"bonded": "C to 1 Ru (×2); Al to a spectator's F", "bonded_on_the_clean_face": "Al to 3 Ru; C to 1 Ru (×3)", "bonds_to_the_slab_Å": {"C2–Ru(s)": [2.19], "C10–Ru(s)": [2.2]}, "own_bonds_Å": {"Al1–C2": 2.12, "Al1–H3": 2.0, "Al1–C6": 1.93, "Al1–C10": 2.06, "Al1–H12": 2.02}, "bader_charge_e": 0.95, "bader_charges_e": {"Al1": 2.41, "C2": -0.59, "C6": -0.73, "C10": -0.69}, "work_function_eV": {"the_layer_alone": 7.5, "with_it": 6.12}, "wavenumbers_cm-1": "81 96 107 135 146 239 265 308 350 395 419 435 463 503 563 586 661 672 675 681 686 1173 1186 1210 1306 1338 1400 1404 1427 1454 2762 2776 2883 2907 2938 2967 2972 3011 3015", "to_the_nearest_spectators_Å": ["Al1–F(l) 1.72", "H4–F(l) 2.05", "H13–F(l) 2.14"], "structure_Å": "Al1 0.00 0.00 2.82; C2 -0.28 1.99 2.14; H3 0.63 1.90 2.79; H4 -0.35 3.09 2.22; H5 -1.23 1.71 2.66; C6 -0.12 -0.07 4.75; H7 -1.06 0.37 5.10; H8 0.71 0.46 5.24; H9 -0.10 -1.12 5.09; C10 1.81 -0.73 2.18; H11 2.09 0.17 2.78; H12 1.31 -1.54 2.76; H13 2.80 -1.22 2.16; Ru(s) -0.03 1.65 -0.01; Ru(s) 1.39 -0.66 0.02; F(l) -1.36 -0.73 2.05; F(l) 0.25 4.94 1.56; F(l) 4.82 -1.72 1.66"}, "notes": ["Al(CH3)3* is bound differently on the clean face (Al to 3 Ru; C to 1 Ru (×3)), so the two faces' values are of unlike states."], "doubts": ["Some of these results are doubtful; see the notes after them."], "notes_on_the_results": {"doubts": ["On PET-MAD 30 of 56 starts of Al(CH3)3* broke up, so it may split where it reaches the slab, as most of those starts put it in a ready hole in the layer. Its state is only the lowest that stayed whole.", "In rev-vdW-DF2 2 of 5 starts of Al(CH3)3* on the clean face didn't stay as they were. The lowest of those became Al(CH3)* + 2 CH3*, 0.56 eV below the given state, which may be short-lived."]}, "run_times": ["a search for a fragment's layers with the learned potential PET-MAD (88 atoms): 1,569 s on 16 vCPUs (AMD EPYC).", "anneals by molecular dynamics, and relaxations with a learned potential, and not DFT (76 atoms): 120 s on one shared H100.", "relaxations with a learned potential, and not DFT, 2 runs (76 to 89 atoms): 2 s each on one shared H100.", "rev-vdW-DF2 relaxation of a slab in our DFT code, 9 runs (76 to 89 atoms): 44 to 323 s each on 16 vCPUs (AMD EPYC, Intel Xeon).", "rev-vdW-DF2 single point on a slab in our DFT code, with a search for lower electronic states, 7 runs (76 to 89 atoms): 27 to 826 s each on 16 vCPUs (AMD EPYC, Intel Xeon).", "a search for a fragment's poses with the learned potential PET-MAD (77 atoms): 966 s on 16 vCPUs (Intel Xeon).", "a search for a fragment's poses among spectators with the learned potential PET-MAD (89 atoms): 772 s on 16 vCPUs (Intel Xeon).", "r²SCAN+rVV10 single point on a slab in our DFT code, with a search for lower electronic states, 4 runs (76 to 89 atoms): 130 to 614 s each on 16 vCPUs (AMD EPYC, Intel Xeon).", "optB88-vdW single point on a slab in our DFT code, with a search for lower electronic states, 4 runs (76 to 89 atoms): 69 to 162 s each on 16 vCPUs (AMD EPYC, Intel Xeon).", "RPBE single point on a slab in our DFT code, with a search for lower electronic states, 4 runs (76 to 89 atoms): 51 to 122 s each on 16 vCPUs (AMD EPYC, Intel Xeon).", "rev-vdW-DF2 force constants of an adsorbate by finite differences in our DFT code, 3 runs (89 atoms): 360 to 580 s each on 16 vCPUs (AMD EPYC, Intel Xeon).", "rev-vdW-DF2 relaxation with a molecule's height held in our DFT code, with the learned potential PET-MAD choosing the steps, 2 runs (89 atoms): 106 to 638 s each on 16 vCPUs (Intel Xeon)."]}